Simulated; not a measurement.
{"formula": "K2MnCl2F2", "space_group": "I4/mmm", "property": "refractive index and optical absorption", "method": {"name": "r²SCAN+U by independent particles, moved to HSE06's gap, without excitons, local fields, phonons or spin–orbit coupling", "program": "dft", "known_error": "We have no test on magnets, and in our tests on 54 other crystals with direct gaps over 1.2 eV, it missed the refractive index measured below the gap by 3% on average."}, "notes": ["In a magnet one shift for all transitions is crude, and those within an ion's own shell, which colour many such crystals, are missing.", "The onsets share the error of HSE06's gap. We have no test on such salts of divalent manganese, and in our tests on ten ionic halides without moments, to which it gave 4 to 6 eV, HSE06 was 1.1 to 2.6 eV narrower than the measured band gap.", "The remaining notes are on the crystal's structure and ground state.", "In our tests on five chlorides and bromides, the gap in r²SCAN with a U was up to 1.5 eV too narrow. We have tested no fluoride, whose gap may be several eV too narrow.", "r²SCAN+U can choose the wrong magnetic order, or give one to a crystal that really has none."], "values": {"refractive_index_at_long_wavelengths": 1.58, "electronic_permittivity": 2.51, "refractive_index_at_589_nm": 1.6, "refractive_index_at_589_nm_by_polarisation": {"across c": 1.58, "along c": 1.63}, "birefringence_at_long_wavelengths": 0.043, "birefringence_at_589_nm": 0.046, "abbe_number": 55, "onset_of_direct_absorption_at_1_per_μm_eV": 6.12, "onset_above_band_gap_eV": 0.54, "onset_of_direct_absorption_at_10_per_μm_eV": 7.28, "direct_absorption_at_589_nm_per_μm": 0, "efficiency_of_an_ideal_solar_cell_0.5_μm_thick_by_direct_absorption_percent": 0.0}, "structure": {"cell": {"a": 4.322, "c": 15.424}, "sites": [["K", "4e", 0, 0, 0.3717], ["Mn", "2a", 0, 0, 0], ["Cl", "4e", 0, 0, 0.163], ["F", "4c", 0, 0.5, 0]], "relaxed_in": "r²SCAN+U (U = 1.7 eV on Mn)", "starting_structure": "a calculated one from the Alexandria database"}, "ground_state": {"method": "r²SCAN+U", "program": "dft", "energy_above_hull_meV_per_atom": 0, "magnetic_order": "antiferromagnetic"}, "notes_on_the_results": {"notes": ["Every transition is moved up by 0.80 eV, which makes the least direct gap 5.81 eV, as in HSE06. The band gap in HSE06 is 5.58 eV, and without phonons nothing is absorbed between the two.", "The transition across r²SCAN+U's least direct gap is forbidden or nearly so: its Kane energy 2|p|²/m is under 0.01 eV. The first transition at that point whose mean Kane energy is 1 eV or more lies 1.07 eV higher.", "Direct absorption that is under 1 per μm, but can still matter in a thick piece, begins at the least direct gap of 5.81 eV.", "Some polarisation reaches 1 per μm at 6.09 eV, and at 6.45 eV all of them do, a spread of 0.36 eV. By axis, it is first reached at 6.42 eV across c and 6.09 eV along c. In between, the strongest absorption falls back to 0.58 per μm, at 6.33 eV.", "Up to 13 eV, the mean ε₂, smoothed by 0.1 eV, has peaks of 2.1 at 8.5 eV, 3.2 at 10.3 eV and 3.2 at 12.2 eV."]}, "run_times": {"this_property": ["HSE06 single point with band energies (14 atoms, 3×3×3 k-mesh, bands at 7 k-points, spin-polarised): 16 s on 16 vCPUs (AMD EPYC).", "r²SCAN+U single point with independent-particle optics (14 atoms, 144 k-points, 36-point k-mesh for the optics, 127 bands, k·p interpolation between the k-points, spin-polarised): 30 s on 16 vCPUs (AMD EPYC).", "r²SCAN+U single point with independent-particle optics (14 atoms, 144 k-points, 1 k-point for the optics, 43 empty bands, spin-polarised): 49 s on 16 vCPUs (Intel Xeon).", "Together these used 25 vCPU-minutes."]}}